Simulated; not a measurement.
{"material": "amorphous La₀.₉Al₀.₁O₁.₅ on 3C-SiC", "family": "amorphous insulators on silicon, germanium and other cubic channels", "design": {"channel": "3C-SiC", "host": "La", "guest": "Al", "share": 0.1, "nitrogen": 0}, "what": "one periodic stack of amorphous La₀.₉Al₀.₁O₁.₅ and 3C-SiC(001), with two interfaces", "formula": "Al3La27C60O65Si70", "method": "A stack is periodic, with two abrupt interfaces on 3C-SiC(001), and has no native oxide, interlayer, hydrogen or fixed charge. Both of the channel's faces end in Si. The insulator has just enough extra anions to take the electrons of the faces' cut bonds. The insulator was melted and quenched between the faces by the learned potential PET-MAD, with every mass set to 25 u, under restraints that keep the channel whole, its back bonds free of anions, the anions apart and the film unpolarised. Then r²SCAN relaxed it for up to about eight steps at one k-point, with the channel's inner planes held, and lined up the two sides by the potentials at their atoms. The insulator's edges are medians over 6 cells of the glass alone, which PET-MAD quenched and r²SCAN relaxed. They are from PBE0 with 1/ε∞ of exact exchange, in one snapshot of PET-MAD's zero-point and 300 K vibrations. The channel's edges are HSE06's at r²SCAN's lattice, with the valence edge raised as spin–orbit coupling raises r²SCAN's. The code is our DFT code, but for the channel's lattice and spin–orbit shift and the glass's ε∞, which are VASP's.", "check_against_measurements": {"summary": "This method failed its check, against internal photoemission from one group on 12 channels and photoemission from seven groups on silicon. Between channels, a change in the insulator's conduction edge over the channel's valence edge was 0.68 eV off (root mean square), where 0.5 was allowed and predicting no change gives 0.70. A change of insulator was 0.69 eV off for electrons, against 0.64, and 0.87 for holes, against 0.92. Without silica, both were about twice as far off as predicting no change. Against internal photoemission, the conduction edges of insulators other than silica lay 0.5 eV too low on silicon, on average, and 0.5 eV too high on germanium. Barriers for holes were 0.7 eV too high on average, and Al₂O₃'s and HfO₂'s on silicon 0.9 to 2.3 eV too high. Nine of the alloy channels weren't compared, SiGe among them. The channel's gap, which the barrier for electrons subtracts, is unchecked, as are the density, the permittivity and the bonds.", "properties": {}}, "caveats": ["The potential feels no long-range field, and it sets where the ions near the interface end up, and so the interface's dipole. Melting eight pairs again in r²SCAN moved their mean barriers by up to 0.7 eV, and the standard errors leave that out.", "A stack has a gap if r²SCAN gives it over 0.3 eV at its one k-point. The others are averaged in, and the mean is unsound if they are the majority.", "By our own rule, a cell is partly crystallised if its cations' strongest Bragg peak is over half a perfect crystal's. Glassy ones have 0.15 to 0.4 of it, and some lie between.", "The hybrid's gaps of these glasses can miss those of real films by about 2 eV either way. Silica's is 9.9 eV against a measured 8.9 (Afanas'ev and Stesmans, 2000)."], "this_stack": {"electron_barrier_ev": 2.984, "hole_barrier_ev": 0.075, "r2scan_gap_at_one_k_point_ev": 2.001}, "mean_of_all_stacks": {"electron_barrier_ev": 2.943, "hole_barrier_ev": 0.115, "percent_with_a_gap": 100.0}, "partly_crystallised": false, "strongest_bragg_peak_of_the_cations": 0.453, "mean_atom_of_the_channel_faces": {"bonds_to_insulator_anions": 2.0, "bonds_to_insulator_cations": 0.0, "bonds_along_the_face": 0.0, "share_with_under_four_bonds": 0.0}, "largest_force_left_ev_angstrom": 0.102, "quench_ps": 13.8, "structure_from_learned_potential": {"lattice_angstrom": [[8.708, 4.354, 0.0], [-4.354, 8.708, 0.0], [0.0, 0.0, 31.464]], "sites_fractional": [["Si", 0.9698, 0.0007, 0.4221], ["Si", 0.3323, 0.1091, 0.4222], ["Si", 0.1943, 0.3987, 0.4132], ["Si", 0.4789, 0.4926, 0.4114], ["Si", 0.4125, 0.8045, 0.411], ["Si", 0.6895, 0.8961, 0.4103], ["Si", 0.617, 0.2048, 0.4105], ["Si", 0.9064, 0.301, 0.4121], ["Si", 0.7618, 0.592, 0.4172], ["Si", 0.1318, 0.7112, 0.4209], ["C", 0.2532, 0.2459, 0.3832], ["C", 0.3561, 0.9585, 0.3821], ["C", 0.448, 0.6488, 0.3785], ["C", 0.5485, 0.3495, 0.3786], ["C", 0.6527, 0.0503, 0.3781], ["C", 0.7434, 0.7429, 0.3805], ["C", 0.8454, 0.4546, 0.3825], ["C", 0.9491, 0.1469, 0.3811], ["C", 0.0505, 0.8534, 0.3872], ["C", 0.1492, 0.5558, 0.3826], ["Si", 0.1023, 0.196, 0.347], ["Si", 0.1998, 0.9046, 0.3483], ["Si", 0.2968, 0.6007, 0.345], ["Si", 0.3979, 0.2974, 0.3452], ["Si", 0.5001, 0.0025, 0.3447], ["Si", 0.5977, 0.6973, 0.3441], ["Si", 0.6993, 0.4015, 0.3449], ["Si", 0.803, 0.0996, 0.3446], ["Si", 0.9019, 0.7976, 0.3479], ["Si", 0.9984, 0.5047, 0.347], ["C", 0.15, 0.05, 0.3114], ["C", 0.45, 0.15, 0.3114], ["C", 0.35, 0.45, 0.3114], ["C", 0.65, 0.55, 0.3114], ["C", 0.55, 0.85, 0.3114], ["C", 0.85, 0.95, 0.3114], ["C", 0.75, 0.25, 0.3114], ["C", 0.05, 0.35, 0.3114], ["C", 0.95, 0.65, 0.3114], ["C", 0.25, 0.75, 0.3114], ["Si", 0.0, 0.0, 0.2768], ["Si", 0.3, 0.1, 0.2768], ["Si", 0.2, 0.4, 0.2768], ["Si", 0.5, 0.5, 0.2768], ["Si", 0.4, 0.8, 0.2768], ["Si", 0.7, 0.9, 0.2768], ["Si", 0.6, 0.2, 0.2768], ["Si", 0.9, 0.3, 0.2768], ["Si", 0.8, 0.6, 0.2768], ["Si", 0.1, 0.7, 0.2768], ["C", 0.25, 0.25, 0.2422], ["C", 0.35, 0.95, 0.2422], ["C", 0.45, 0.65, 0.2422], ["C", 0.55, 0.35, 0.2422], ["C", 0.65, 0.05, 0.2422], ["C", 0.75, 0.75, 0.2422], ["C", 0.85, 0.45, 0.2422], ["C", 0.95, 0.15, 0.2422], ["C", 0.05, 0.85, 0.2422], ["C", 0.15, 0.55, 0.2422], ["Si", 0.1, 0.2, 0.2076], ["Si", 0.2, 0.9, 0.2076], ["Si", 0.3, 0.6, 0.2076], ["Si", 0.4, 0.3, 0.2076], ["Si", 0.5, 1.0, 0.2076], ["Si", 0.6, 0.7, 0.2076], ["Si", 0.7, 0.4, 0.2076], ["Si", 0.8, 0.1, 0.2076], ["Si", 0.9, 0.8, 0.2076], ["Si", 1.0, 0.5, 0.2076], ["C", 0.15, 0.05, 0.173], ["C", 0.45, 0.15, 0.173], ["C", 0.35, 0.45, 0.173], ["C", 0.65, 0.55, 0.173], ["C", 0.55, 0.85, 0.173], ["C", 0.85, 0.95, 0.173], ["C", 0.75, 0.25, 0.173], ["C", 0.05, 0.35, 0.173], ["C", 0.95, 0.65, 0.173], ["C", 0.25, 0.75, 0.173], ["Si", 0.0, 0.0, 0.1384], ["Si", 0.3, 0.1, 0.1384], ["Si", 0.2, 0.4, 0.1384], ["Si", 0.5, 0.5, 0.1384], ["Si", 0.4, 0.8, 0.1384], ["Si", 0.7, 0.9, 0.1384], ["Si", 0.6, 0.2, 0.1384], ["Si", 0.9, 0.3, 0.1384], ["Si", 0.8, 0.6, 0.1384], ["Si", 0.1, 0.7, 0.1384], ["C", 0.25, 0.25, 0.1038], ["C", 0.35, 0.95, 0.1038], ["C", 0.45, 0.65, 0.1038], ["C", 0.55, 0.35, 0.1038], ["C", 0.65, 0.05, 0.1038], ["C", 0.75, 0.75, 0.1038], ["C", 0.85, 0.45, 0.1038], ["C", 0.95, 0.15, 0.1038], ["C", 0.05, 0.85, 0.1038], ["C", 0.15, 0.55, 0.1038], ["Si", 0.0991, 0.1992, 0.0696], ["Si", 0.1993, 0.9007, 0.0713], ["Si", 0.3006, 0.6004, 0.0699], ["Si", 0.4034, 0.3047, 0.0682], ["Si", 0.499, 0.0062, 0.0711], ["Si", 0.6009, 0.6983, 0.0694], ["Si", 0.6999, 0.4001, 0.0657], ["Si", 0.8002, 0.0996, 0.0697], ["Si", 0.9016, 0.794, 0.0709], ["Si", 0.9965, 0.4957, 0.0681], ["C", 0.1527, 0.0479, 0.0356], ["C", 0.4515, 0.1532, 0.0335], ["C", 0.3545, 0.4574, 0.0319], ["C", 0.6514, 0.5555, 0.0285], ["C", 0.5479, 0.8556, 0.0385], ["C", 0.8546, 0.9432, 0.0378], ["C", 0.7485, 0.2434, 0.0311], ["C", 0.0456, 0.3433, 0.0317], ["C", 0.9485, 0.6471, 0.0334], ["C", 0.2464, 0.752, 0.0367], ["Si", 0.0076, 0.9779, 0.0043], ["Si", 0.298, 0.1089, 0.0019], ["Si", 0.2013, 0.4, 0.0022], ["Si", 0.4909, 0.5394, 0.9933], ["Si", 0.3933, 0.8215, 0.0074], ["Si", 0.7008, 0.8981, 0.0072], ["Si", 0.6001, 0.1807, 0.9952], ["Si", 0.9034, 0.2615, 0.9953], ["Si", 0.8036, 0.6222, 0.9934], ["Si", 0.1019, 0.6931, 0.002], ["O", 0.4107, 0.6495, 0.5453], ["La", 0.4069, 0.1374, 0.532], ["O", 0.2773, 0.3325, 0.5713], ["O", 0.8188, 0.9357, 0.4394], ["O", 0.8101, 0.7204, 0.6415], ["O", 0.4391, 0.627, 0.6413], ["O", 0.285, 0.7572, 0.4398], ["O", 0.5413, 0.3383, 0.5227], ["La", 0.7456, 0.7049, 0.887], ["O", 0.6757, 0.4854, 0.7462], ["O", 0.8606, 0.5781, 0.9474], ["La", 0.0242, 0.4198, 0.9019], ["O", 0.589, 0.8715, 0.799], ["O", 0.7593, 0.254, 0.4381], ["O", 0.2462, 0.5483, 0.7562], ["La", 0.9008, 0.9232, 0.6661], ["La", 0.7561, 0.1018, 0.9031], ["O", 0.3463, 0.9597, 0.9774], ["La", 0.5009, 0.1564, 0.6773], ["O", 0.6126, 0.5349, 0.4395], ["O", 0.4907, 0.1598, 0.4405], ["O", 0.2262, 0.4654, 0.8654], ["O", 0.6261, 0.2206, 0.8567], ["O", 0.3254, 0.3205, 0.6848], ["Al", 0.9365, 0.6737, 0.5022], ["La", 0.3176, 0.8317, 0.5987], ["O", 0.5962, 0.5366, 0.8525], ["La", 0.1043, 0.014, 0.8453], ["O", 0.9717, 0.5222, 0.5305], ["La", 0.2293, 0.5727, 0.6764], ["La", 0.9912, 0.0248, 0.5405], ["O", 0.152, 0.5466, 0.9756], ["O", 0.0177, 0.0605, 0.4662], ["O", 0.2483, 0.254, 0.9753], ["O", 0.7707, 0.1713, 0.7673], ["O", 0.7107, 0.8584, 0.7189], ["O", 0.0387, 0.4138, 0.6593], ["O", 0.3257, 0.0652, 0.8752], ["La", 0.6416, 0.6268, 0.6841], ["O", 0.9377, 0.2278, 0.8634], ["O", 0.9864, 0.3994, 0.7692], ["La", 0.1639, 0.1973, 0.6317], ["O", 0.2743, 0.085, 0.4683], ["Al", 0.5486, 0.8664, 0.7443], ["La", 0.4647, 0.0987, 0.812], ["O", 0.6976, 0.5624, 0.5575], ["O", 0.8346, 0.2463, 0.5688], ["O", 0.5607, 0.231, 0.9488], ["O", 0.2153, 0.7978, 0.8528], ["O", 0.9602, 0.1068, 0.9752], ["O", 0.6, 0.8913, 0.8957], ["O", 0.0572, 0.8385, 0.9765], ["O", 0.3223, 0.0224, 0.6542], ["La", 0.7589, 0.3818, 0.5119], ["O", 0.1582, 0.6348, 0.5933], ["O", 0.4527, 0.0174, 0.7374], ["O", 0.9942, 0.0363, 0.6133], ["O", 0.7586, 0.1376, 0.6614], ["O", 0.419, 0.3253, 0.7944], ["O", 0.2175, 0.0186, 0.5629], ["La", 0.2117, 0.9407, 0.7256], ["O", 0.5538, 0.2178, 0.6063], ["O", 0.0609, 0.1253, 0.7041], ["O", 0.0384, 0.8566, 0.7793], ["O", 0.4569, 0.7226, 0.7284], ["La", 0.5033, 0.4554, 0.5896], ["O", 0.0756, 0.6785, 0.4678], ["La", 0.8183, 0.9496, 0.7849], ["La", 0.4791, 0.5538, 0.7855], ["O", 0.0471, 0.3551, 0.439], ["O", 0.5127, 0.4866, 0.9464], ["La", 0.2047, 0.3058, 0.7544], ["La", 0.7866, 0.364, 0.8136], ["La", 0.9176, 0.5541, 0.6048], ["O", 0.5528, 0.847, 0.4395], ["O", 0.8693, 0.9159, 0.8607], ["La", 0.8693, 0.3073, 0.7078], ["O", 0.338, 0.4481, 0.4398], ["O", 0.8167, 0.6264, 0.464], ["O", 0.8799, 0.8106, 0.5321], ["O", 0.4345, 0.698, 0.9756], ["Al", 0.7328, 0.2406, 0.6153], ["La", 0.6117, 0.7586, 0.5237], ["La", 0.218, 0.5208, 0.5307], ["O", 0.5057, 0.9264, 0.5569], ["La", 0.3814, 0.8522, 0.9009], ["O", 0.7286, 0.4109, 0.6418], ["La", 0.1026, 0.6325, 0.8104], ["La", 0.4485, 0.3667, 0.888], ["O", 0.8614, 0.3163, 0.9498], ["O", 0.1212, 0.7848, 0.6791], ["O", 0.6639, 0.0296, 0.9786], ["O", 0.2257, 0.0927, 0.7888], ["O", 0.9123, 0.5557, 0.8527], ["O", 0.7392, 0.7724, 0.9759]]}, "structure_after_r2scan": {"lattice_angstrom": [[8.708, 4.354, 0.0], [-4.354, 8.708, 0.0], [0.0, 0.0, 31.464]], "sites_fractional": [["Si", 0.9708, 0.0036, 0.4227], ["Si", 0.3316, 0.1062, 0.4219], ["Si", 0.1949, 0.3988, 0.4127], ["Si", 0.4797, 0.4927, 0.4112], ["Si", 0.4126, 0.8042, 0.4109], ["Si", 0.6906, 0.8962, 0.4104], ["Si", 0.6155, 0.2049, 0.4105], ["Si", 0.9063, 0.3003, 0.412], ["Si", 0.763, 0.592, 0.4174], ["Si", 0.1313, 0.7108, 0.4206], ["C", 0.2531, 0.2452, 0.3828], ["C", 0.3569, 0.9574, 0.3813], ["C", 0.4485, 0.6487, 0.3781], ["C", 0.5485, 0.3495, 0.3782], ["C", 0.6527, 0.0505, 0.3779], ["C", 0.744, 0.743, 0.3802], ["C", 0.8455, 0.4545, 0.3821], ["C", 0.9491, 0.1471, 0.3807], ["C", 0.051, 0.8542, 0.3872], ["C", 0.1495, 0.5559, 0.382], ["Si", 0.1021, 0.196, 0.3473], ["Si", 0.2, 0.9043, 0.3486], ["Si", 0.2971, 0.6011, 0.3452], ["Si", 0.3979, 0.2971, 0.3455], ["Si", 0.5005, 0.0026, 0.3449], ["Si", 0.5984, 0.6973, 0.3444], ["Si", 0.6993, 0.4017, 0.3452], ["Si", 0.8031, 0.0995, 0.3449], ["Si", 0.9024, 0.7981, 0.3484], ["Si", 0.9985, 0.5047, 0.3472], ["C", 0.15, 0.05, 0.3114], ["C", 0.45, 0.15, 0.3114], ["C", 0.35, 0.45, 0.3114], ["C", 0.65, 0.55, 0.3114], ["C", 0.55, 0.85, 0.3114], ["C", 0.85, 0.95, 0.3114], ["C", 0.75, 0.25, 0.3114], ["C", 0.05, 0.35, 0.3114], ["C", 0.95, 0.65, 0.3114], ["C", 0.25, 0.75, 0.3114], ["Si", 0.0, 0.0, 0.2768], ["Si", 0.3, 0.1, 0.2768], ["Si", 0.2, 0.4, 0.2768], ["Si", 0.5, 0.5, 0.2768], ["Si", 0.4, 0.8, 0.2768], ["Si", 0.7, 0.9, 0.2768], ["Si", 0.6, 0.2, 0.2768], ["Si", 0.9, 0.3, 0.2768], ["Si", 0.8, 0.6, 0.2768], ["Si", 0.1, 0.7, 0.2768], ["C", 0.25, 0.25, 0.2422], ["C", 0.35, 0.95, 0.2422], ["C", 0.45, 0.65, 0.2422], ["C", 0.55, 0.35, 0.2422], ["C", 0.65, 0.05, 0.2422], ["C", 0.75, 0.75, 0.2422], ["C", 0.85, 0.45, 0.2422], ["C", 0.95, 0.15, 0.2422], ["C", 0.05, 0.85, 0.2422], ["C", 0.15, 0.55, 0.2422], ["Si", 0.1, 0.2, 0.2076], ["Si", 0.2, 0.9, 0.2076], ["Si", 0.3, 0.6, 0.2076], ["Si", 0.4, 0.3, 0.2076], ["Si", 0.5, 1.0, 0.2076], ["Si", 0.6, 0.7, 0.2076], ["Si", 0.7, 0.4, 0.2076], ["Si", 0.8, 0.1, 0.2076], ["Si", 0.9, 0.8, 0.2076], ["Si", 1.0, 0.5, 0.2076], ["C", 0.15, 0.05, 0.173], ["C", 0.45, 0.15, 0.173], ["C", 0.35, 0.45, 0.173], ["C", 0.65, 0.55, 0.173], ["C", 0.55, 0.85, 0.173], ["C", 0.85, 0.95, 0.173], ["C", 0.75, 0.25, 0.173], ["C", 0.05, 0.35, 0.173], ["C", 0.95, 0.65, 0.173], ["C", 0.25, 0.75, 0.173], ["Si", 0.0, 0.0, 0.1384], ["Si", 0.3, 0.1, 0.1384], ["Si", 0.2, 0.4, 0.1384], ["Si", 0.5, 0.5, 0.1384], ["Si", 0.4, 0.8, 0.1384], ["Si", 0.7, 0.9, 0.1384], ["Si", 0.6, 0.2, 0.1384], ["Si", 0.9, 0.3, 0.1384], ["Si", 0.8, 0.6, 0.1384], ["Si", 0.1, 0.7, 0.1384], ["C", 0.25, 0.25, 0.1038], ["C", 0.35, 0.95, 0.1038], ["C", 0.45, 0.65, 0.1038], ["C", 0.55, 0.35, 0.1038], ["C", 0.65, 0.05, 0.1038], ["C", 0.75, 0.75, 0.1038], ["C", 0.85, 0.45, 0.1038], ["C", 0.95, 0.15, 0.1038], ["C", 0.05, 0.85, 0.1038], ["C", 0.15, 0.55, 0.1038], ["Si", 0.0989, 0.1992, 0.0691], ["Si", 0.1993, 0.9006, 0.0709], ["Si", 0.301, 0.6002, 0.0694], ["Si", 0.4035, 0.3045, 0.0679], ["Si", 0.4991, 0.0057, 0.0707], ["Si", 0.6009, 0.6981, 0.0689], ["Si", 0.7, 0.4, 0.0653], ["Si", 0.7999, 0.0997, 0.0693], ["Si", 0.9014, 0.7942, 0.0705], ["Si", 0.9966, 0.4958, 0.0679], ["C", 0.1524, 0.0478, 0.0358], ["C", 0.451, 0.1525, 0.0339], ["C", 0.3553, 0.4569, 0.032], ["C", 0.652, 0.5552, 0.0289], ["C", 0.5477, 0.8553, 0.0385], ["C", 0.854, 0.9433, 0.038], ["C", 0.748, 0.2434, 0.0314], ["C", 0.0454, 0.3437, 0.032], ["C", 0.9486, 0.6473, 0.0339], ["C", 0.2464, 0.7521, 0.0368], ["Si", 0.0068, 0.9786, 0.0043], ["Si", 0.2981, 0.1082, 0.0019], ["Si", 0.2014, 0.4001, 0.0023], ["Si", 0.4936, 0.5384, 0.9927], ["Si", 0.3933, 0.8206, 0.0069], ["Si", 0.7006, 0.898, 0.0069], ["Si", 0.5988, 0.1807, 0.995], ["Si", 0.9019, 0.2624, 0.9951], ["Si", 0.8046, 0.6215, 0.9932], ["Si", 0.101, 0.6932, 0.0021], ["O", 0.4168, 0.6482, 0.5444], ["La", 0.4085, 0.1361, 0.5324], ["O", 0.2822, 0.3319, 0.5702], ["O", 0.8203, 0.9361, 0.4389], ["O", 0.8129, 0.7204, 0.6406], ["O", 0.4425, 0.6253, 0.6403], ["O", 0.2846, 0.7566, 0.439], ["O", 0.5475, 0.3337, 0.5217], ["La", 0.7487, 0.7005, 0.886], ["O", 0.6796, 0.4792, 0.744], ["O", 0.8661, 0.5786, 0.948], ["La", 0.0269, 0.4149, 0.9015], ["O", 0.5926, 0.864, 0.7988], ["O", 0.7585, 0.2541, 0.4374], ["O", 0.2507, 0.5453, 0.757], ["La", 0.9049, 0.9206, 0.6673], ["La", 0.7596, 0.0954, 0.9025], ["O", 0.3457, 0.9592, 0.9778], ["La", 0.5073, 0.1551, 0.6782], ["O", 0.6133, 0.5354, 0.4388], ["O", 0.488, 0.1608, 0.4397], ["O", 0.2317, 0.459, 0.8686], ["O", 0.6306, 0.2145, 0.8564], ["O", 0.332, 0.3195, 0.6849], ["Al", 0.9387, 0.669, 0.5022], ["La", 0.3234, 0.83, 0.5987], ["O", 0.5992, 0.5361, 0.8516], ["La", 0.1082, 0.01, 0.8451], ["O", 0.9763, 0.5174, 0.5298], ["La", 0.2349, 0.5701, 0.6769], ["La", 0.9942, 0.0211, 0.5417], ["O", 0.1524, 0.5468, 0.9764], ["O", 0.0129, 0.0699, 0.4663], ["O", 0.2471, 0.2535, 0.976], ["O", 0.7762, 0.1678, 0.7666], ["O", 0.714, 0.8545, 0.7189], ["O", 0.0453, 0.4125, 0.6589], ["O", 0.327, 0.0606, 0.8762], ["La", 0.6451, 0.626, 0.683], ["O", 0.9419, 0.221, 0.8641], ["O", 0.9901, 0.3954, 0.7688], ["La", 0.1695, 0.1943, 0.6322], ["O", 0.2729, 0.0738, 0.4671], ["Al", 0.5526, 0.8617, 0.7443], ["La", 0.4668, 0.0938, 0.8122], ["O", 0.7031, 0.5583, 0.5567], ["O", 0.838, 0.2399, 0.5684], ["O", 0.5539, 0.2302, 0.9494], ["O", 0.2215, 0.7943, 0.8522], ["O", 0.9603, 0.1079, 0.9755], ["O", 0.6051, 0.8882, 0.896], ["O", 0.0564, 0.8389, 0.9769], ["O", 0.3292, 0.0197, 0.6543], ["La", 0.7639, 0.3763, 0.5124], ["O", 0.1616, 0.6371, 0.5921], ["O", 0.4588, 0.0137, 0.7378], ["O", 0.9991, 0.0311, 0.6136], ["O", 0.7622, 0.1355, 0.6612], ["O", 0.423, 0.3218, 0.7954], ["O", 0.2211, 0.0196, 0.5626], ["La", 0.2175, 0.9375, 0.7253], ["O", 0.5574, 0.214, 0.606], ["O", 0.0661, 0.122, 0.7038], ["O", 0.0403, 0.8537, 0.7791], ["O", 0.4591, 0.7204, 0.7276], ["La", 0.5075, 0.4513, 0.5895], ["O", 0.0755, 0.6759, 0.4671], ["La", 0.8208, 0.9467, 0.7853], ["La", 0.4854, 0.5497, 0.784], ["O", 0.0479, 0.3551, 0.4377], ["O", 0.5208, 0.4878, 0.9461], ["La", 0.2085, 0.3027, 0.7543], ["La", 0.7912, 0.3587, 0.813], ["La", 0.9237, 0.554, 0.6048], ["O", 0.5533, 0.8469, 0.4388], ["O", 0.8736, 0.9105, 0.8613], ["La", 0.8731, 0.3072, 0.707], ["O", 0.3383, 0.4483, 0.439], ["O", 0.818, 0.6244, 0.464], ["O", 0.8833, 0.8072, 0.5316], ["O", 0.4334, 0.6955, 0.9758], ["Al", 0.7364, 0.2367, 0.615], ["La", 0.6169, 0.7566, 0.5242], ["La", 0.2221, 0.5218, 0.531], ["O", 0.5087, 0.9263, 0.5558], ["La", 0.3848, 0.85, 0.9005], ["O", 0.7328, 0.4085, 0.6405], ["La", 0.1049, 0.632, 0.8095], ["La", 0.4533, 0.3659, 0.8872], ["O", 0.8587, 0.3174, 0.9501], ["O", 0.1228, 0.78, 0.6802], ["O", 0.6638, 0.0301, 0.9789], ["O", 0.2296, 0.0896, 0.7887], ["O", 0.9177, 0.5505, 0.8523], ["O", 0.7392, 0.7712, 0.9764]]}, "definitions": "The barrier for holes is the channel's valence edge less the insulator's, and that for electrons is the insulator's conduction edge less the channel's. By our own rule, the glass's valence edge passes over one filled level for every 20 anions, which in oxides usually puts it 0.2 to 0.7 eV under the highest, and with nitrogen can put it further. Its conduction edge passes over up to as many empty levels that are spread over fewer than ten atoms.", "run_times": ["r²SCAN and HSE06 on the channel's crystal in our DFT code (8 atoms): 9 s on 16 vCPUs (AMD EPYC).", "melt, quench and vibrations of the glass with PET-MAD, 6 runs (95 atoms): 807 to 944 s each on 4 vCPUs (Intel Xeon).", "r²SCAN relaxation of the glass in our DFT code, 6 runs (95 atoms): 131 to 1,472 s each on 16 vCPUs (AMD EPYC, Intel Xeon).", "levels of the glass in our DFT code, once with HSE06 and twice with dielectric-dependent PBE0, 6 runs (95 atoms): 270 to 1,296 s each on 16 vCPUs (AMD EPYC, Intel Xeon).", "melt and quench of the insulator on the channel with PET-MAD, 10 runs (225 atoms): 466 to 1,820 s each on 16 vCPUs (AMD EPYC, Intel Xeon).", "r²SCAN relaxation of the stack in our DFT code, 10 runs (225 atoms): 111 to 300 s each on 16 vCPUs (AMD EPYC, Intel Xeon)."]}